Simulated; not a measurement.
{"material": "amorphous Cu₅₈Mo₄₂", "nominal_atomic_percent": {"Cu": 58.0, "Mo": 42.0}, "how_its_cells_were_made": "The learned potential PET-MAD-S 1.6 cooled 6 melts of about 100 atoms (starting temperature 1700 to 2000 K) at 14 to 16 K/ps, with its pressure corrected to DFT's, to 45% of their starting temperature, and then to 300 K in a few ps. VASP, in r²SCAN at one k-point, without spin, then relaxed each glass's atoms and volume at 0 K. So fast a quench leaves more disorder than a real glass has, and the composition may really crystallise or unmix.", "caution": "Some of these results are doubtful; see the notes after them.", "cell": "Number 6 of 6. One cell's values scatter about the glass's.", "atoms_in_the_cell": {"Cu": 58, "Mo": 42}, "structure": {"method": "A learned potential's quench, relaxed in r²SCAN by VASP.", "cubic_cell_side_angstrom": 11.089, "positions_angstrom": {"Cu": [[0.17, 6.93, 1.14], [7.19, 5.81, 7.26], [8.65, 3.93, 2.58], [1.39, 1.34, 3.79], [10.27, 7.67, 5.26], [1.64, 1.42, 10.41], [0.6, 0.72, 1.59], [2.4, 7.28, 8.87], [7.26, 5.92, 2.97], [4.2, 0.78, 10.33], [9.53, 5.5, 4.3], [7.97, 7.2, 5.47], [5.18, 9.92, 8.53], [1.85, 8.27, 5.17], [5.46, 2.71, 0.29], [5.61, 6.55, 4.96], [0.14, 0.39, 8.52], [3.0, 1.66, 1.39], [3.21, 6.57, 6.59], [10.11, 9.3, 9.55], [1.42, 8.24, 10.88], [6.77, 6.56, 9.6], [0.61, 7.44, 7.09], [2.17, 3.77, 3.62], [5.05, 0.29, 1.53], [5.54, 7.55, 7.3], [4.72, 7.64, 9.57], [3.58, 7.5, 0.59], [1.25, 3.31, 1.29], [0.08, 5.02, 2.67], [4.56, 4.48, 4.17], [2.09, 8.54, 2.33], [2.84, 1.79, 5.61], [4.82, 6.2, 2.44], [0.57, 3.34, 5.55], [3.34, 8.9, 7.31], [3.14, 6.49, 4.19], [6.09, 3.88, 2.39], [7.27, 2.41, 3.99], [3.73, 3.98, 1.71], [2.91, 4.18, 5.97], [9.96, 2.48, 1.05], [2.28, 5.92, 2.07], [4.82, 5.45, 0.01], [10.78, 2.82, 3.32], [7.26, 4.88, 0.5], [1.16, 9.31, 8.43], [3.92, 5.44, 8.73], [9.24, 3.13, 5.14], [3.13, 9.55, 9.85], [5.2, 9.49, 11.03], [6.77, 8.26, 3.69], [7.23, 4.65, 5.05], [0.99, 5.72, 5.25], [0.81, 10.43, 10.63], [2.8, 10.36, 1.0], [5.13, 4.9, 6.66], [0.53, 7.23, 3.43]], "Mo": [[7.09, 9.6, 6.63], [9.13, 7.6, 2.61], [7.4, 1.64, 1.64], [7.88, 0.74, 5.87], [3.14, 3.38, 10.2], [6.85, 0.28, 10.66], [1.68, 10.62, 6.13], [4.17, 2.8, 7.93], [1.86, 5.39, 10.68], [4.74, 8.97, 2.42], [9.88, 4.96, 0.41], [8.86, 7.42, 11.0], [4.49, 1.92, 3.48], [8.75, 4.94, 9.24], [6.25, 10.93, 3.84], [4.43, 8.83, 4.91], [6.11, 4.05, 9.2], [8.09, 2.6, 10.13], [8.84, 9.7, 4.25], [0.14, 3.5, 9.95], [1.29, 4.96, 7.93], [10.95, 6.59, 9.45], [1.48, 2.42, 7.8], [9.88, 9.66, 6.86], [0.25, 9.93, 3.86], [9.41, 0.31, 10.99], [4.81, 0.08, 6.14], [6.54, 7.53, 0.99], [6.19, 1.23, 8.3], [7.49, 3.18, 7.27], [9.32, 0.71, 2.99], [7.55, 9.81, 1.61], [9.9, 5.27, 6.91], [10.33, 9.43, 1.45], [3.15, 10.59, 3.81], [10.57, 0.81, 5.74], [2.99, 0.38, 8.09], [8.71, 0.43, 8.31], [8.93, 7.48, 8.05], [10.0, 2.71, 7.66], [5.44, 2.5, 5.65], [7.52, 9.23, 9.35]]}}, "density": {"method": "The volume that VASP's r²SCAN gave after the learned potential's quench.", "known_error": "Against 31 measured amorphous metals it was 3% high on average, and its root-mean-square error in a change was 9%.", "g_per_cm3": 9.4}, "resistivity": {"method": "Calculated by the Kubo–Greenwood formula, in r²SCAN without spin, by our plane-wave PAW DFT code, at 500 eV on a shifted 3×3×3 mesh. The formula's delta function is broadened to a half-width of 0.1 eV at 1/e of its height. The conductivity is averaged over the axes. The structure is VASP's relaxed one, with no thermal motion, so the temperature enters only by the Fermi function. Spin–orbit coupling, localisation beyond the cell, and a real sample's impurities, voids and surfaces are left out.", "known_error": "It narrowly missed our bar on 93 measured amorphous metals with under 40% of Mn, Fe and Co. It was about 10% low on average, and the root-mean-square error of the logarithm was 26% (32% among films), against 53% for one constant. By a split made afterwards, the 71 that are based on transition metals give 21% against 28%, with 83% of clearly different pairs in the right order, where our bar is 85%. All ten that measure over 300 µΩ cm came out at 0.4 to 0.7 of that. Only one of the 93 held nitrogen, and none was a boride or phosphide of an early transition metal.", "at_300_k_microohm_cm": 127.0, "at_other_broadenings_microohm_cm": {"0.05 eV": 146.0, "0.2 eV": 122.0, "0.4 eV": 124.0}, "notes_on_the_results": {"cautions": ["Among the checked alloys that were calculated at 100 to 200 µΩ cm, one constant did as well as this method (22%), so a small difference from another such alloy may not be real."]}}, "density_of_states": {"method": "Our sums over the same levels, in r²SCAN without spin, by our plane-wave PAW DFT code, each broadened by exp(−x²/s²) with s = 0.15 eV, and counting both spins.", "known_error": "It wasn't checked against measurements. A measured Sommerfeld coefficient is larger than the bare one, by the electrons' coupling to vibrations and spins.", "at_the_fermi_level_per_ev_and_atom": 0.58}, "notes_on_the_results": {"caution": ["Some or all of this alloy's cells have partly unmixed, into domains about as wide as a cell. So the values can depend on the cell's size, and needn't be a uniform glass's."]}, "run_times": ["r²SCAN ground state and Kubo–Greenwood sums in our DFT code (100 atoms): 276 s on 16 vCPUs (AMD EPYC)."]}